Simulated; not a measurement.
{"material": "Ni3Si", "structure_type": "L12", "space_group": "Pm-3m (221)", "method": "Plane-wave PAW DFT, on a perfect, fully ordered crystal. r²SCAN, PBEsol and RPBE each relaxed it at 0 K within its space group, and searched its primitive cell for a lower electronic or magnetic state. Each keeps its own lattice. The main method is r²SCAN, whose lattice and moments any further method takes, with no such search. Spin–orbit coupling is left out unless it's named. The linearised Boltzmann equation was solved with harmonic phonons and their couplings from density-functional perturbation theory. It leaves out thermal expansion, anharmonicity, defects, and scattering by other electrons or by spins. A mean resistivity is that of the mean conductivity. A mean free path is the Fermi surface's ρλ over the resistivity, unless it's weighted by the current.", "lab_check": "This method missed its lab check. At room temperature the main method differed from the measured phonon-limited resistivities of 10 compounds by a factor of 1.6 on average (7 too low). Studies of one compound can differ by 70%. It differed from 16 less certain values, most of which include defects' resistance, by a factor of 1.9 on average (15 too low).", "conventional_cell_by_method": {"r²SCAN": {"a_A": 3.4641}, "PBEsol": {"a_A": 3.4611}, "RPBE": {"a_A": 3.5339}}, "primitive_cell_in_r²SCAN": {"vectors_A": [[3.4641, 0.0, 0.0], [0.0, 3.4641, 0.0], [0.0, 0.0, 3.4641]], "fractional_sites": [["Si", 0.0, 0.0, 0.0], ["Ni", 0.0, 0.5, 0.5], ["Ni", 0.5, 0.5, 0.0], ["Ni", 0.5, 0.0, 0.5]]}, "by_method": {"r²SCAN": {"resistivity_uohm_cm": {"295 K": 35.2, "373 K": 42.3, "673 K": 58.5}, "at_295_K": {"mean_free_path_nm": 6.83, "current_weighted_mean_free_path_nm": 9.42}, "on_the_0_K_Fermi_surface": {"electron_phonon_coupling": 0.121, "transport_coupling": 0.145, "log_mean_phonon_meV": 18.5, "squared_plasma_energy_eV2": 3.88}}, "PBEsol": {"resistivity_uohm_cm": {"295 K": 34.7, "373 K": 41.0, "673 K": 56.6}, "at_295_K": {"mean_free_path_nm": 7.55, "current_weighted_mean_free_path_nm": 10.9}, "on_the_0_K_Fermi_surface": {"electron_phonon_coupling": 0.106, "transport_coupling": 0.13, "log_mean_phonon_meV": 18.4, "squared_plasma_energy_eV2": 3.35}}, "RPBE": {"resistivity_uohm_cm": {"295 K": 43.3, "373 K": 49.5, "673 K": 66.0}, "at_295_K": {"mean_free_path_nm": 6.33, "current_weighted_mean_free_path_nm": 10.2}, "on_the_0_K_Fermi_surface": {"electron_phonon_coupling": 0.124, "transport_coupling": 0.158, "log_mean_phonon_meV": 15.5, "squared_plasma_energy_eV2": 3.05}}}, "mean_resistivity_at_295_K": {"range_across_methods_as_percent_of_their_mean": 23.0, "over_copper's_in_the_same_functional": {"r²SCAN": 21.2, "PBEsol": 21.4, "RPBE": 23.2}}, "convergence_in_r²SCAN_at_295_K": {"meshes": {"electrons": [16, 16, 16], "phonons": [4, 4, 4], "scattering": [16, 16, 16]}, "compared_with": "only a scattering mesh of half the divisions", "largest_change_of_the_resistivity_along_an_axis_percent": -1.5}, "run_times": ["r²SCAN relaxation of the crystal, with a search for lower electronic states, in the DFT code (4 atoms): 33 s on 16 vCPUs (AMD EPYC).", "PBEsol relaxation of the crystal, with a search for lower electronic states, in the DFT code (4 atoms): 21 s on 32 vCPUs (AMD EPYC).", "RPBE relaxation of the crystal, with a search for lower electronic states, in the DFT code (4 atoms): 29 s on 32 vCPUs (Intel Xeon).", "r²SCAN phonons and phonon-limited resistivity, in the DFT code, 2 runs (4 atoms): 279 to 618 s each on 32 vCPUs (AMD EPYC).", "PBEsol phonons and phonon-limited resistivity, in the DFT code, 2 runs (4 atoms): 211 to 447 s each on 32 vCPUs (AMD EPYC).", "RPBE phonons and phonon-limited resistivity, in the DFT code, 2 runs (4 atoms): 229 to 499 s each on 32 vCPUs (AMD EPYC, Intel Xeon)."]}